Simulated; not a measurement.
{"formula": "YIr2", "space_group": "Fd-3m", "property": "phonon-limited electrical resistivity", "method": {"name": "Harmonic phonons and their coupling to the electrons by linear response in PBEsol, with spin–orbit coupling, and then the Boltzmann equation, whose result our own script scales to the converged plasma energy", "program": "dft", "known_error": "In our tests on 16 heavy metals it gave 0.6 to 1.3 times the measured resistivities, and typically 0.85 times."}, "notes": ["The mesh of phonons stands for a supercell 13 Å wide. The electrons' smearing of 0.4 eV, with which the phonons were calculated, can hide a weak charge-density wave. For the sums over the Fermi surface, the phonons and their coupling were interpolated onto a much denser mesh.", "The wire is a square one along an edge of the cubic cell, whose walls scatter every electron diffusely. Wires in other directions may differ: in our two tests on cubic metals, they gave up to 7% more in NiAl, and about twice as much in ReO₃.", "In our tests on 19 superconductors, which were without spin–orbit coupling, λ in PBEsol missed the value inferred from experiment by a factor of 1.4 on average.", "It's in PBEsol since the DFT code's linear response in r²SCAN doesn't take spin–orbit coupling."], "caution": "Some of these results are doubtful; see the notes after them.", "values": {"resistivity_300K_microohm_cm": 150, "resistivity_rise_300K_percent_per_K": 0.35, "resistivity_77K_microohm_cm": 29, "resistivity_of_8nm_wire_along_best_of_three_axes_300K_microohm_cm": 210, "current_weighted_mean_free_path_300K_nm": 3.2, "drude_lifetime_300K_fs": 8.0, "electronic_thermal_conductivity_by_wiedemann_franz_300K_W_per_m_K": 4.8, "plasma_energy_eV": 2.0, "root_mean_square_fermi_speed_1e6_m_per_s": 0.16, "states_of_both_spins_at_fermi_level_per_eV_per_atom": 1.05, "electron_phonon_coupling_lambda": 0.7, "transport_electron_phonon_coupling": 0.82, "phonon_energy_below_which_half_of_the_transport_coupling_lies_meV": 12, "phonon_energy_below_which_half_of_the_resistivity_at_77K_lies_meV": 11}, "structure": {"origin_choice": 2, "cell": {"a": 7.539}, "sites": [["Y", "8a", 0.125, 0.125, 0.125], ["Ir", "16d", 0.5, 0.5, 0.5]], "relaxed_in": "r²SCAN", "starting_structure": "a measured one from the Crystallography Open Database"}, "ground_state": {"method": "r²SCAN", "program": "dft", "energy_above_hull_meV_per_atom": 0, "magnetic_order": "none"}, "notes_on_the_results": {"notes": ["A separate calculation in r²SCAN, without spin–orbit coupling, gave 73 μΩ cm at 300 K, so either value may be well off.", "The values aren't for the structure given, but for the one to which it relaxes again in PBEsol without spin–orbit coupling, where its volume is 1.8% smaller.", "The density of states is averaged over much less than 0.1 eV, and a mean over that range differs from it.", "In μΩ cm, the resistivity is 1207 times the transport coupling, λ_tr, over the square of the plasma energy in eV, times 0.98 for how fully 300 K excites the phonons, and times 0.63 for the rest: the current favours the states that scatter least, and the bands change within kT of the Fermi level. The rise with temperature and the value at 77 K are by Ziman's formula, which at 77 K lay 10 to 80% above the full Boltzmann equation in our tests.", "The mean free path isn't scaled to the converged plasma energy, and its convergence with the mesh for the Fermi surface wasn't checked. With an eighth of the points on the mesh for the Fermi surface, the resistivity comes out 2% higher, and the wire's differs by 3%. The density of states on the mesh for the Fermi surface is 7% above the converged one, so λ is probably about as much too high. The figure that is given for the states at the Fermi level is the converged one, and not the mesh's. There were 2 runs, in which the phonons' mesh, the k-points and the Fermi surface's mesh stood for supercells of the following widths. At 13, 39 and 104 Å, the Fermi surface wasn't well resolved, and λ was 0.74. The run at 13, 39 and 156 Å gave this result. The phonons' own mesh wasn't refined. At q = (0.5, 0.5, 0.5) in the reciprocal axes of the cell that is given, where a distortion would double the primitive cell, the phonons are merely interpolated, so an instability there could be missed.", "The Fermi level lies on a narrow peak, where the density of states is 37% above its mean over about 0.2 eV either way. The smeared phonons don't feel that peak, and scattering would wash it out, so λ may be too high.", "The remaining notes are on the crystal's structure and ground state.", "Spin–orbit coupling takes the ground state's density of states at the Fermi level from 0.52 to 0.73 per eV per atom. So large a change may come from a sharp peak, and is then unreliable."]}, "run_times": {"this_property": ["PBEsol single point, 2 runs (6 atoms): 5 s (5×5×5 k-mesh) and 6 s (1,024 k-points) on 4 vCPUs (AMD EPYC).", "PBEsol relaxation (6 atoms, 7×7×7 k-mesh, 4 steps): 6 s on 4 vCPUs (AMD EPYC).", "PBEsol+SOC DFPT electron–phonon coupling with its ground state, Boltzmann resistivity and Eliashberg equations, 2 runs (6 atoms, 432 k-points, 16-point q-mesh): 2.1 h (8,192-point fine k- and q-mesh) and 2.4 h (27,648-point fine k- and q-mesh) on 60 vCPUs (Intel Xeon).", "Together these used 272 vCPU-hours."]}}